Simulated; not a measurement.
{"formula": "SnSb7", "space_group": "Pm", "property": "relaxed structure and formation energy", "method": {"name": "r²SCAN+rVV10", "program": "dft"}, "notes": ["A learned potential took the relaxation's first steps, and DFT finished it. No distortion of lower symmetry was looked for, except any that an order of spins or orbitals brings, so the crystal may be unstable against one.", "The values with spin–orbit coupling rest on a further run, with no atom moved. All the others leave it out.", "The hull is built from a list of measured and predicted phases of these elements, in the same method. Most of those were relaxed by a learned potential and then loosely by DFT, which in a few left the potential's cell as it was.", "The states at the Fermi level are averaged over about 0.1 eV.", "A label such as Sb1 counts that element's sites, in the structure's order.", "The formation energy is relative to grey Sn and rhombohedral Sb.", "Our list of phases has no other structure of this formula, so none was compared."], "structure": {"cell": {"a": 6.232, "b": 4.284, "c": 9.166, "beta": 95.04}, "sites": [["Sn", "1a", 0, 0, 0], ["Sb", "1a", 0.0121, 0, 0.4996], ["Sb", "1a", 0.4788, 0, 0.5311], ["Sb", "1a", 0.4802, 0, 0.0343], ["Sb", "1b", 0.5153, 0.5, 0.7461], ["Sb", "1b", 0.5165, 0.5, 0.2471], ["Sb", "1b", 0.9772, 0.5, 0.7852], ["Sb", "1b", 0.984, 0.5, 0.2808]], "relaxed_in": "r²SCAN+rVV10", "before_relaxation": {"source": "a guess, made by putting other elements into another crystal's structure, and relaxing or resizing it with learned potentials", "space_group": "Pm", "cell": {"a": 6.286, "b": 4.33, "c": 9.198, "beta": 94.85}, "sites": [["Sn", "1a", 0, 0, 0], ["Sb", "1a", 0.0095, 0, 0.4985], ["Sb", "1a", 0.4715, 0, 0.5397], ["Sb", "1a", 0.4778, 0, 0.0395], ["Sb", "1b", 0.5065, 0.5, 0.7517], ["Sb", "1b", 0.5142, 0.5, 0.2492], ["Sb", "1b", 0.9656, 0.5, 0.7888], ["Sb", "1b", 0.9782, 0.5, 0.283]]}}, "values": {"formation_energy_eV_per_atom": 0.003, "energy_above_hull_meV_per_atom": 7, "cohesive_energy_eV_per_atom": 2.88, "band_gap_eV": 0.0, "states_at_fermi_level_per_eV_per_atom": 0.26, "unenhanced_sommerfeld_coefficient_mJ_per_K2_per_mol_of_atoms": 0.6, "density_g_per_cm3": 6.62, "volume_Å3_per_atom": 30.47, "magnetic_order": "none", "formation_energy_with_spin_orbit_eV_per_atom": 0.005, "band_gap_with_spin_orbit_eV": 0.0, "states_at_fermi_level_with_spin_orbit_per_eV_per_atom": 0.26, "dimensions_of_bonding": 3, "is_polar": true, "nearest_neighbours_Å": {"Sb–Sb": 2.87, "Sn–Sb": 2.9}, "neighbours": {"Sn": "6 Sb at 2.90 to 3.36 Å [octahedron, uneven bonds, angles 79 to 95°]", "Sb1, Sb2, Sb4 and Sb5": "6 Sb (3 at 2.87 to 2.93 and 3 at 3.36 to 3.42 Å) [octahedron, uneven bonds, angles 77 to 96°]", "Sb3": "4 Sb (2 at 2.89 and 2 at 3.42 Å) and 2 Sn at 2.98 and 3.28 Å", "Sb6": "4 Sb (1 at 2.87 and 3 at 3.40 Å) and 2 Sn at 2.90 Å", "Sb7": "4 Sb (1 at 2.90, 2 at 2.93 and 1 at 3.36 Å) and 2 Sn at 3.36 Å"}, "lowest_mixture_of_other_formulas": [{"formula": "Sb", "share_of_atoms": 0.75}, {"formula": "SnSb", "space_group": "C2/m", "share_of_atoms": 0.25, "formation_energy_eV_per_atom": -0.014, "structure_is_by_analogy": true}], "energy_above_that_mixture_meV_per_atom": 7}, "notes_on_the_results": {"notes": ["The relaxed crystal is itself among the listed phases, one built by analogy with a form of BiSb₇.", "No moments survive from a start with parallel spins."], "on_the_method": {"known_error": "On compounds with a large volume per atom in our tests, it missed measured formation enthalpies by 0.06 eV per atom and volumes by 1.7% on average. Its competing phases and elements may have used any of our builds. Put on one zero, their energies agreed within 0.13 meV per atom in nine of ten, but about one magnetic run in fifty ended in another state."}}, "run_times": {"relaxation_and_ground_state": ["The learned potential PET-MAD, first guess at the structure, which DFT may not use (8 atoms): 12 s on 4 vCPUs (Intel Xeon).", "r²SCAN+rVV10 single point, 2 runs (8 atoms): 18 s (140 k-points, light settings) and 20 s (36 k-points, spin-polarised) on 4 vCPUs (AMD EPYC).", "r²SCAN+rVV10 single point (8 atoms, 140 k-points, spin-polarised, light settings): 9 s on 16 vCPUs (AMD EPYC).", "r²SCAN+rVV10 relaxation, 2 runs (8 atoms): 18 s (144 k-points, 8 steps) and 26 s (400 k-points, 6 steps) on 16 vCPUs (AMD EPYC).", "r²SCAN+rVV10 single point with band energies (8 atoms, 200 k-points, bands at 282 k-points): 23 s on 16 vCPUs (AMD EPYC).", "r²SCAN+rVV10 single point with density of states (8 atoms, 80 k-points, 640-point k-mesh for the density of states): 12 s on 16 vCPUs (AMD EPYC).", "r²SCAN+rVV10+SOC single point with density of states (8 atoms, 80 k-points, 640-point k-mesh for the density of states): 42 s on 16 vCPUs (AMD EPYC).", "Together these used 38 vCPU-minutes."]}}